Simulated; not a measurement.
{"formula": "HfZrMnCo", "space_group": "F-43m", "property": "relaxed structure and formation energy", "method": {"name": "r²SCAN", "program": "dft", "known_error": "On magnetic metals in our tests, it missed measured formation enthalpies by 0.08 eV per atom and volumes by 2% on average. Its competing phases and elements may have used any of our builds. Put on one zero, their energies agreed within 0.13 meV per atom in nine of ten, but about one magnetic run in fifty ended in another state."}, "notes": ["A learned potential took the relaxation's first steps, and DFT finished it. No distortion of lower symmetry was looked for, except any that an order of spins or orbitals brings, so the crystal may be unstable against one.", "The values with spin–orbit coupling rest on a further run, with no atom moved and the spins started along c. All the others leave it out.", "The hull is built from a list of measured and predicted phases of these elements, in the same method. Most of those were relaxed by a learned potential and then loosely by DFT, which in a few left the potential's cell as it was.", "In our tests the cohesive energies of 22 transition metals missed by 0.4 eV per atom on average, and a compound carries its elements' errors in proportion.", "The states at the Fermi level are averaged over about 0.1 eV.", "Our list of phases has no other structure of this formula, so none was compared.", "r²SCAN puts the magnetic metals Cr, Fe and Co too low in energy beside many of their compounds, so one that has been made can seem unstable, most of all where that element is among its competing phases. In our tests, the formation energies of CoSb, Co₂P, Zr₂Co, HfCo₂, FeGe, FeSi and Cr₃Si lay about 0.1 to 0.2 eV per atom above measured ones, but those of Pt's alloys with Cr or Fe (CrPt₃, FePt, FePt₃ and Fe₃Pt) lay about as far below.", "r²SCAN can give a metal moments that are too large, or that the real one lacks, and can choose the wrong order."], "caution": "Some of these results are doubtful; see the notes after them.", "structure": {"cell": {"a": 6.33}, "sites": [["Hf", "4a", 0, 0, 0], ["Zr", "4b", 0.5, 0.5, 0.5], ["Mn", "4c", 0.25, 0.25, 0.25], ["Co", "4d", 0.75, 0.75, 0.75]], "relaxed_in": "r²SCAN", "before_relaxation": {"source": "a calculated one from the Alexandria database", "space_group": "F-43m", "cell": {"a": 6.331}, "sites": [["Hf", "4a", 0, 0, 0], ["Zr", "4b", 0.5, 0.5, 0.5], ["Mn", "4c", 0.25, 0.25, 0.25], ["Co", "4d", 0.75, 0.75, 0.75]]}}, "values": {"formation_energy_eV_per_atom": -0.141, "energy_above_hull_meV_per_atom": 129, "cohesive_energy_eV_per_atom": 5.14, "band_gap_eV": 0.0, "states_at_fermi_level_per_eV_per_atom": 0.39, "unenhanced_sommerfeld_coefficient_mJ_per_K2_per_mol_of_atoms": 0.92, "density_g_per_cm3": 10.05, "volume_Å3_per_atom": 15.85, "magnetic_order": "antiferromagnetic", "kind_of_order_is_decided_in_this_method": true, "net_moment_μB_per_formula_unit": 0.0, "formation_energy_with_spin_orbit_eV_per_atom": -0.148, "band_gap_with_spin_orbit_eV": 0.0, "states_at_fermi_level_with_spin_orbit_per_eV_per_atom": 0.39, "dimensions_of_bonding": 3, "is_polar": false, "nearest_neighbours_Å": {"Hf–Mn": 2.74, "Zr–Co": 2.74}, "neighbours": {"Hf": "4 Mn at 2.74 Å, 4 Co at 2.74 Å and 6 Zr at 3.16 Å", "Zr": "4 Co at 2.74 Å, 4 Mn at 2.74 Å and 6 Hf at 3.16 Å", "Mn": "4 Hf at 2.74 Å, 4 Zr at 2.74 Å and 6 Co at 3.16 Å", "Co": "4 Zr at 2.74 Å, 4 Hf at 2.74 Å and 6 Mn at 3.16 Å"}, "lowest_mixture_of_other_formulas": [{"formula": "HfCo", "space_group": "Pm-3m", "share_of_atoms": 0.5, "formation_energy_eV_per_atom": -0.412, "structure_is_from": "the Materials Project"}, {"formula": "ZrMn2", "space_group": "P6_3/mmc", "share_of_atoms": 0.375, "formation_energy_eV_per_atom": -0.171, "structure_is_from": "the Materials Project"}, {"formula": "Zr", "share_of_atoms": 0.125}], "energy_above_that_mixture_meV_per_atom": 129}, "notes_on_the_results": {"notes": ["The formation energy is relative to hcp Hf, ω-Zr (lower in r²SCAN than its usual form), antiferromagnetic δ-Mn (lower in r²SCAN than its usual form) and ferromagnetic fcc Co (lower in r²SCAN than its usual form).", "In its magnetic order, a distortion strains the crystal by up to 0.2%, which is averaged out in the structure that is given."]}, "run_times": {"relaxation_and_ground_state": ["The learned potential PET-OMat, first guess at the structure, which DFT may not use (4 atoms): 11 s on 4 vCPUs (AMD EPYC).", "r²SCAN single point, 13 runs: from 7 s (4 atoms, 5×5×5 k-mesh, spin-polarised) to 1.8 min (8 atoms, 720 k-points, spin-polarised) on 4 vCPUs (Intel Xeon), summing to 8.2 min.", "r²SCAN single point (16 atoms, 256 k-points, spin-polarised, light settings): 22 s on 16 vCPUs (Intel Xeon).", "r²SCAN relaxation, 2 runs (4 atoms, 9×9×9 k-mesh, spin-polarised): 21 s (5 steps) and 21 s (4 steps) on 4 vCPUs (Intel Xeon).", "r²SCAN relaxation, 4 runs (spin-polarised, 4 steps): from 11 s (8 atoms, 294 k-points) to 32 s (8 atoms, 720 k-points) on 16 vCPUs, summing to 84 s.", "r²SCAN single point, 2 runs (4 atoms, spin-polarised, light settings): 36 s (9×9×9 k-mesh) and 38 s (864 k-points) on 4 vCPUs (Intel Xeon).", "r²SCAN single point with band energies (8 atoms, 720 k-points, bands at 186 k-points, spin-polarised): 22 s on 16 vCPUs (AMD EPYC).", "r²SCAN single point with density of states (8 atoms, 245 k-points, 1,960-point k-mesh for the density of states, spin-polarised): 17 s on 16 vCPUs (AMD EPYC).", "r²SCAN+SOC single point with density of states (8 atoms, 245 k-points, 1,960-point k-mesh for the density of states): 44 s on 16 vCPUs (AMD EPYC).", "Together these used 92 vCPU-minutes."]}}